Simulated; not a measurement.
{"formula": "BaGaAlO4", "space_group": "C2", "property": "Seebeck coefficient against doping and temperature", "of": {"carriers": "holes"}, "method": {"name": "Boltzmann equation at a constant relaxation time, on r²SCAN's bands with spin–orbit coupling", "program": "The DFT code and BoltzTraP2 26.3.1", "known_error": "In our only tests with gaps over 1 eV in r²SCAN, on three oxides and TiCoSb, whose gaps reach 2.2 eV, it fell short of all 14 measured coefficients, typically by a third. Our checks add no k-points between the lines that a note describes, so a value can occasionally be off by several times what they show, above all where many bands cross near an edge, as in a supercell."}, "notes": ["Each mass is that of one parabolic band with as many holes and the same conductivity or Seebeck coefficient.", "The values without an axis are for grains of all orientations side by side. In so low a symmetry the axes are the conductivity's principal ones, which are found anew at each doping and temperature.", "While one sign of carrier conducts, the coefficient depends on how the relaxation time changes with energy, and not on its length. The second set of values has scattering in proportion to the density of states, which in doped crystals missed measurements by more, nearly always falling short, and sometimes had the wrong sign.", "Doping only moves the Fermi level in the static crystal's bands, which is crude at 10²¹ per cm³. Phonon drag and polarons are left out, and whether the crystal can be so doped or so heated isn't calculated.", "The remaining notes are on the crystal's structure and ground state.", "The gap in r²SCAN is typically 20 to 30% too narrow, by our tests."], "caution": "Some of these results are doubtful; see the notes after them.", "values": {"net_doping_per_cm3": [1e+18, 1e+19, 1e+20, 1e+21], "seebeck_coefficient_microvolt_per_K": {"300 K": [667, 469, 278, 120], "600 K": [769, 571, 374, 184], "900 K": [820, 622, 424, 229]}, "seebeck_coefficient_with_scattering_by_density_of_states_microvolt_per_K": {"300 K": [583, 385, 192, 33], "600 K": [693, 495, 298, 111], "900 K": [755, 557, 359, 166]}, "seebeck_coefficient_by_axis_microvolt_per_K": {"best conducting": {"300 K": [648, 450, 258, 100], "600 K": [750, 552, 354, 166], "900 K": [805, 607, 409, 218]}, "second": {"300 K": [699, 501, 308, 139], "600 K": [787, 589, 391, 197], "900 K": [830, 632, 433, 233]}, "third": {"300 K": [690, 492, 303, 151], "600 K": [796, 597, 400, 208], "900 K": [844, 645, 447, 251]}}, "conductivity_over_relaxation_time_1e18_per_ohm_m_s": {"300 K": [0.0082, 0.082, 0.78, 5.8], "600 K": [0.0043, 0.043, 0.42, 3.6], "900 K": [0.0028, 0.028, 0.27, 2.5]}, "conductivity_over_relaxation_time_by_axis_1e18_per_ohm_m_s": {"best conducting": {"300 K": [0.015, 0.15, 1.4, 8.9], "600 K": [0.0067, 0.066, 0.65, 5.2], "900 K": [0.0039, 0.039, 0.39, 3.4]}, "second": {"300 K": [0.0073, 0.073, 0.72, 6.4], "600 K": [0.0047, 0.047, 0.46, 4.2], "900 K": [0.0032, 0.032, 0.32, 2.9]}, "third": {"300 K": [0.0025, 0.025, 0.24, 2.1], "600 K": [0.0016, 0.016, 0.16, 1.5], "900 K": [0.0012, 0.012, 0.12, 1.1]}}, "fermi_level_below_the_valence_band_top_eV": {"300 K": [-0.14, -0.08, -0.01, 0.07], "600 K": [-0.35, -0.23, -0.11, 0.02], "900 K": [-0.59, -0.42, -0.24, -0.05]}, "conductivity_mass_in_electron_masses": {"300 K": [3.4, 3.4, 3.6, 4.8], "600 K": [6.5, 6.5, 6.6, 7.8], "900 K": [10, 10, 10, 11]}, "seebeck_mass_in_electron_masses": {"300 K": [3.8, 3.9, 4.0, 4.5], "600 K": [4.2, 4.2, 4.2, 4.2], "900 K": [4.2, 4.2, 4.2, 4.1]}, "highest_power_factor_over_relaxation_time_1e10_W_per_m_K2_s": {"300 K": 8.9, "600 K": 12, "900 K": 13}, "doping_at_that_power_factor_per_cm3": {"300 K": 6e+20, "600 K": 1e+21, "900 K": 1e+21}, "seebeck_coefficient_at_that_power_factor_microvolt_per_K": {"300 K": 150, "600 K": 187, "900 K": 229}, "gap_of_these_bands_eV": 4.3}, "structure": {"cell": {"a": 9.173, "b": 5.259, "c": 8.917, "beta": 91.87}, "sites": [["Ba", "4c", 0.008, 0, 0.24], ["Ga", "4c", 0.1656, 0.47, 0.5551], ["Al", "4c", 0.1669, 0.522, 0.9451], ["O", "2a", 0, 0.6476, 0], ["O", "2b", 0, 0.2884, 0.5], ["O", "4c", 0.1657, 0.5815, 0.7507], ["O", "4c", 0.1797, 0.7475, 0.435], ["O", "4c", 0.1829, 0.194, 0.9803]], "relaxed_in": "r²SCAN", "starting_structure": "a calculated one from the Alexandria database"}, "ground_state": {"method": "r²SCAN", "program": "dft", "energy_above_hull_meV_per_atom": 14, "magnetic_order": "none"}, "notes_on_the_results": {"notes": ["The bands have a gap of 4.30 eV, against a gap of 4.30 eV without spin–orbit coupling.", "Within 0.3 eV of their top, the valence bands have maxima at Γ (one valley), at the zone-boundary point k = (1, 0, −0.5) (one valley, 0.10 eV lower), at the zone-boundary point k = (0, 0, 0.5) (one valley, 0.18 eV lower), at a point near k = (0.48, 0, 0.35) (2 valleys, 0.19 eV lower) and further off at other points. Here k is in the reciprocal axes of the conventional cell. Valleys with a barrier of under 15 meV between them count as one. Where two bands cross, the interpolation can make the crossing look like a valley.", "The sums count the calculated bands' states within 1.2 eV of the band edges, with BoltzTraP2's limit on the Fermi function's argument (fd._FD_XMAX) set to 60. For the second set, our script finds the mean squared velocity at each energy in bins of 0.005 meV, on up to eight randomly shifted k-meshes.", "BoltzTraP2 interpolated the bands from 533 k-points that symmetry leaves distinct, and misses further points near the edges by about 1 meV. The crystal's lattice planes lie up to 8.9 Å apart, so each k-point near a band edge was put on a line of 12 across the zone, at right angles to those planes. As a check, the sums were repeated with lines of half as many, and with a Fourier series that is smoother from one line to the next, each time with other random shifts. That changes the given tables of Seebeck coefficients and conductivities by 1% or less, with a coefficient's size taken as at least 86 μV/K and at most 500.", "The highest power factor is sought among the dopings of 10¹⁷ to 10²¹ per cm³ that give the coefficient the carriers' own sign, and leave the Fermi level within 0.5 eV of the gap. At 900 K it is still rising at one of those limits."]}, "run_times": {"this_property": ["r²SCAN+SOC single point with band energies, 3 runs (14 atoms, 50 k-points): from 11 s (bands at 46 k-points) to 42 s (bands at 90 k-points) on 16 vCPUs, summing to 87 s.", "r²SCAN+SOC single point with band energies, 2 runs (14 atoms, 50 k-points, bands at 191 k-points): 3.9 min each on 16 vCPUs (Intel Xeon).", "BoltzTraP2, band interpolation and Boltzmann transport, 3 runs (14 atoms, 24 bands): from 49 s (533 irreducible k-points) to 57 s (347 irreducible k-points) on 4 vCPUs (AMD EPYC), summing to 2.7 min.", "BoltzTraP2, band interpolation and search for valleys (14 atoms, 24 bands, 157 irreducible k-points): 3 s on 4 vCPUs (AMD EPYC).", "Together these used 2.6 vCPU-hours."]}}